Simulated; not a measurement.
{"formula": "Na3VF6", "space_group": "P2_1/c", "property": "vacancy", "of": {"defect": "F vacancy", "site": ["F", "4e", 0.2563, 0.7199, 0.4257], "charge": 0}, "method": {"name": "r²SCAN+U (U = 1 eV on V) supercell, relaxed in a fixed cell", "program": "dft", "known_error": ""}, "notes": ["It is in a ferromagnetic supercell of 80 atoms that repeats every 10.9 Å.", "With a U, the energy of elemental F has a shift that is fitted to measured formation enthalpies.", "In the compound the chemical potential of F is at most its element's, and wherever it is lower, the vacancy costs less by as much.", "Only the neutral defect was calculated, though in a crystal with a gap a charged one may cost less.", "An element's sites are numbered in the order in which the structure lists them.", "The remaining notes are on the crystal's structure and ground state.", "In our tests on five chlorides and bromides, the gap in r²SCAN with a U was up to 1.5 eV too narrow. We have tested no fluoride, whose gap may be several eV too narrow.", "r²SCAN+U can choose the wrong magnetic order, or give one to a crystal that really has none."], "caution": "The crystal's structure or ground state is in some doubt; see the notes after the results.", "values": {"formation_energy_with_its_atom_put_in_its_element_eV": 5.76, "element_as": "F₂'s fitted energy", "change_of_net_moment_muB": 1.0}, "structure": {"cell": {"a": 5.454, "b": 5.729, "c": 9.534, "beta": 124.1}, "sites": [["Na", "2a", 0, 0, 0], ["Na", "4e", 0.2225, 0.0635, 0.7443], ["V", "2d", 0.5, 0, 0.5], ["F", "4e", 0.1553, 0.18, 0.4443], ["F", "4e", 0.2563, 0.7199, 0.4257], ["F", "4e", 0.3956, 0.0584, 0.2711]], "relaxed_in": "r²SCAN+U (U = 1 eV on V)", "starting_structure": "a calculated one from the Materials Project"}, "ground_state": {"method": "r²SCAN+U", "program": "dft", "energy_above_hull_meV_per_atom": 0, "magnetic_order": "ferromagnetic", "kind_of_order_is_decided_in_this_method": false}, "notes_on_the_results": {"notes": ["Of the sites that DFT relaxed, the cheapest is F2.", "Relaxing moves the nearest atoms: 1 V by 0.12 Å outwards; 2 Na by 0.14 to 0.29 Å outwards. The only distance that shortens by 0.4 Å or more, to under 3.6 Å, is F–Na, from 2.96 to 2.54 Å.", "The crystal's gap in r²SCAN+U is 1.90 eV, and the vacancy leaves 2.0 electrons in it, about 1.2 eV above the valence band, and 1.0 electrons in levels about 0.2 eV under the conduction band. Its empty levels lie down to about 0.1 eV under the conduction band, and further filled levels lie up to about 0.2 eV above the valence band. In so small a cell, the vacancy's energy can lie 0.5 eV from a lone one's.", "Taken as a simple anion's, the vacancy frees one electron. A U can hold it on single atoms, so relaxations were started with it on chosen atoms, and with none chosen. In the lowest, it goes partly to 1 V at 1.9 Å from the empty site. The moment within that atom's sphere is 2.1 μB, against 1.5 in the crystal. Of the three starts, two ended in that state. The start with none chosen ended with it partly on 1 V at 1.9 Å and 1 V at 4.0 Å, at about the same energy. Other placements may be lower.", "A learned potential (PET-OMat) gave DFT its first guesses, and found no other low minimum by pushing the atoms around this vacancy. Also relaxed: F3, 0.08 eV higher (its largest move is F's 0.48 Å and its highest filled level lies about 1.7 eV above the valence band); F1 from its first guess, 0.15 eV higher (its largest move is F's 1.48 Å, its shortest new contact is F–Na at 2.30 Å and its highest filled level lies about 1.7 eV above the valence band); F1 from a pushed guess, 0.18 eV higher (its largest move is F's 1.30 Å, its shortest new contact is F–Na at 2.31 Å and its highest filled level lies about 1.6 eV above the valence band).", "The remaining notes are on the crystal's structure and ground state.", "The magnetic order is undecided, since the lowest states are too close to rank with confidence."]}, "run_times": {"this_property": ["The learned potential PET-OMat, relaxations of a supercell with a vacancy (79 atoms, 3 defect positions): 4.3 min on 16 vCPUs (Intel Xeon).", "r²SCAN+U relaxation in a fixed cell, 13 runs (6 k-points, spin-polarised): from 71 s (80 atoms, 5 steps) to 5.7 min (79 atoms, 16 steps) on 16 vCPUs, summing to 38 min.", "r²SCAN+U single point (20 atoms, 24 k-points, spin-polarised): 12 s on 4 vCPUs (AMD EPYC).", "r²SCAN+U single point, 3 runs (spin-polarised): from 9 s (20 atoms, 64 k-points) to 70 s (79 atoms, 16 k-points) on 16 vCPUs (AMD EPYC), summing to 2.3 min.", "Together these used 12 vCPU-hours.", "Its runs, timed or not, include those on the perfect crystal, but not any shared ones behind its element's energy."]}}